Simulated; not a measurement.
{"formula": "AgGeF6", "space_group": "C2/m", "property": "a calculation that gave no result", "of": {"calculation": "magnetocrystalline anisotropy", "settings": {"functional": "r2SCAN", "self-consistent": false}}, "method": {"name": "magnetocrystalline anisotropy, for the crystal as relaxed in r²SCAN+rVV10", "program": "dft"}, "notes": ["The remaining notes are on the crystal's structure and ground state.", "Without a U, the gap in r²SCAN+rVV10 of a compound with moments on an open d shell can be several times too narrow.", "r²SCAN+rVV10 can choose the wrong magnetic order, or give one to a crystal that really has none."], "caution": "The crystal's structure or ground state is in some doubt; see the notes after the results.", "structure": {"cell": {"a": 8.418, "b": 6.001, "c": 5.058, "beta": 122.46}, "sites": [["Ag", "2a", 0, 0, 0], ["Ge", "2d", 0, 0.5, 0.5], ["F", "4i", 0.259, 0, 0.4243], ["F", "8j", 0.0692, 0.2914, 0.7913]], "relaxed_in": "r²SCAN+rVV10", "starting_structure": "a calculated one from the Alexandria database"}, "ground_state": {"method": "r²SCAN+rVV10", "program": "dft", "energy_above_hull_meV_per_atom": 31, "magnetic_order": "antiferromagnetic", "kind_of_order_is_decided_in_this_method": false}, "notes_on_the_results": {"notes": ["The anisotropy is not settled, since second variation couldn't be solved, and self-consistent runs alone aren't made for an order of so low a symmetry. The finest k-mesh has 80 points, with a smearing of 0.05 eV.", "The remaining notes are on the crystal's structure and ground state.", "The crystal's relaxation moved far from the starting structure.", "The crystal's strongest bonds, judged by their lengths, formed chains before its relaxation, and now form a three-dimensional network.", "Started from a learned potential's guess instead, DFT relaxes the crystal into another form, with space group P-1 and 12.44 Å³ per atom, which is 31 meV per atom lower.", "The crystal lies 31 meV per atom above another structure of this formula, one built by analogy with a form of AgSnF₆, in space group P-1."]}, "run_times": {"this_calculation": ["r²SCAN single point with force-theorem magnetic anisotropy, stopped by an error (16 atoms, 80 k-points, spin-polarised): 42 s on 16 vCPUs (Intel Xeon).", "r²SCAN single point (16 atoms, 80 k-points, spin-polarised): 13 s on 16 vCPUs (AMD EPYC).", "pymatgen, Ewald sums of magnetic dipoles: 1 s on 4 vCPUs (Intel Xeon).", "Together these used 15 vCPU-minutes."]}}